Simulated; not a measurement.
{"formula": "Sr2Pt4CuAs3", "space_group": "P-4m2", "property": "plasma frequency and Fermi velocity", "method": {"name": "r²SCAN", "program": "The DFT code and BoltzTraP2 26.3.1", "known_error": "In our tests on 28 metals, its plasma frequencies missed the measured ones by 13% in the median and were mostly too high, most of all in the magnets Fe and FeSn, at 1.7 and 2.6 times the measured."}, "notes": ["BoltzTraP2 interpolated the bands from 270 irreducible k-points. The sums over the Fermi surface are at 300 K, without spin–orbit coupling. The plasma frequency is Drude's, unscreened. All electrons are taken to have one mean free path λ, which isn't calculated. Correlations that make electrons heavier are left out."], "values": {"plasma_frequency_eV": 4.18, "rms_fermi_velocity_1e5_m_per_s": 5.62, "resistivity_times_mean_free_path_1e-16_ohm_m2": 16.2, "lowest_plasma_frequency_eV": 3.34, "highest_plasma_frequency_eV": 4.55, "resistivity_times_mean_free_path_along_best_axis_1e-16_ohm_m2": 13.5, "resistivity_times_mean_free_path_along_worst_axis_1e-16_ohm_m2": 26.7}, "structure": {"cell": {"a": 4.428, "c": 9.912}, "sites": [["Sr", "2g", 0, 0.5, 0.2555], ["Pt", "1a", 0, 0, 0], ["Pt", "1b", 0.5, 0.5, 0], ["Pt", "2g", 0, 0.5, 0.6196], ["Cu", "1c", 0.5, 0.5, 0.5], ["As", "1d", 0, 0, 0.5], ["As", "2g", 0, 0.5, 0.8693]], "relaxed_in": "r²SCAN", "starting_structure": "a calculated one from the Alexandria database"}, "ground_state": {"method": "r²SCAN", "program": "dft", "energy_above_hull_meV_per_atom": 68, "magnetic_order": "none"}, "notes_on_the_results": {"notes": ["The plasma frequency is 4.55 eV in the ab plane and 3.34 along c, with a root mean square of 4.18. On their own k-mesh, these sums have 0.41 states per eV and atom at the Fermi level.", "The resistivity times λ is 13.5 × 10⁻¹⁶ Ω m² in the ab plane and 26.7 along c, with a harmonic mean of 16.2."]}, "run_times": {"this_property": ["r²SCAN single point with band energies (10 atoms, 256 k-points, bands at 50 k-points): 23 s on 4 vCPUs (AMD EPYC).", "r²SCAN single point with band energies, 4 runs (10 atoms, 256 k-points): from 9 s (bands at 126 k-points) to 42 s (bands at 320 k-points) on 16 vCPUs, summing to 81 s.", "BoltzTraP2, band interpolation and Boltzmann transport, 3 runs (10 atoms, 6 bands): from 4 s (50 irreducible k-points) to 6 s (126 irreducible k-points) on 4 vCPUs (AMD EPYC), summing to 14 s.", "Together these used 24 vCPU-minutes."]}}